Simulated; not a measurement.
{"formula": "Ac2MnIrO8", "space_group": "P-1", "property": "orbital make-up of the electronic states", "method": {"name": "r²SCAN+U (U = 1.7 eV on Mn), with Löwdin's projections of the states", "program": "our DFT code", "known_error": "In our tests on eleven compounds of Cr to Ni, VASP's U, which acts on other orbitals than our DFT code's, gave the d states 1 to 9 points more of the valence edge, in one made the lowest empty state another band's, and moved the d states' centre up by up to 0.4 eV and the anion's p down by up to 0.6 in the five where those were compared, while another choice of orbitals often changes a share by 10 to 60% of itself."}, "notes": ["Our DFT code projects the states on free atoms' orbitals, made orthogonal by Löwdin's method, and our own script averages over energy, so counts and shares are approximate.", "A shell's centre is the mean energy of the middle 80% of its filled states, over all its element's atoms, and its marks are the means around their 10% and 90% points. Its count includes its share of the bonds, so a formally empty shell has one too.", "What a shell has below the lowest energy that is counted, as in the 2s bands of N, O and F, is left out, so its count can be short.", "Energies are from the valence-band top, and states are counted down to −12 eV. A shell may have gaps between its marks, so its centre is a mean and needn't be a level. Weight in a distant band can pull a mark far out, and the centre too.", "The U lowers the filled states of the shell that it acts on and raises the empty ones, so these figures depend on its size.", "The shares of the highest filled and the lowest empty state are means over any states that are degenerate with them. Those within 0.3 eV can differ, since a flatter band nearby can outweigh that state.", "The rest of the states lies in shells that aren't named, such as most elements' outer s, or in no orbital, as between the atoms. Most metals' empty p shells aren't projected on, so their neighbours' counts and shares take in part of that weight.", "The d shell of Ac is wide enough to take in part of the neighbours' states, so its weight in the filled states can be too high.", "The f shell of Ac is empty in the free atom, so its count is mixed in from other states, and its weight in the filled states depends much on the projection.", "These states are calculated without spin–orbit coupling, which would split Ir 5d, and could mix or swap the make-up of the band edges.", "The remaining notes are on the crystal's structure and ground state.", "The ground state's two gaps alone don't show whether spin–orbit coupling has inverted the bands.", "The magnetic orders were compared without spin–orbit coupling, which is strong on Ir, and can change which is lowest.", "r²SCAN+U can choose the wrong magnetic order, or give one to a crystal that really has none."], "caution": "The crystal's structure or ground state is in some doubt; see the notes after the results.", "values": {"filled_shells": {"Mn 3d": {"electrons_per_atom": 4.8, "centre_eV": -4.15, "lower_mark_eV": -6.1, "upper_mark_eV": -1.5}, "Ac 6d": {"electrons_per_atom": 1.0, "centre_eV": -3.28, "lower_mark_eV": -6.1, "upper_mark_eV": -1.3}, "Ac 5f": {"electrons_per_atom": 0.4, "centre_eV": -2.72, "lower_mark_eV": -5.7, "upper_mark_eV": -1.0}, "Ir 5d": {"electrons_per_atom": 6.1, "centre_eV": -4.74, "lower_mark_eV": -6.7, "upper_mark_eV": -0.4}, "O 2p": {"electrons_per_atom": 4.7, "centre_eV": -2.99, "lower_mark_eV": -6.0, "upper_mark_eV": -1.1}}, "shares_within_0.3_eV_of_the_valence_band_top_percent": {"O 2p": 54, "Ir 5d": 40, "Ac 6d": 2, "Ac 5f": 1, "Mn 3d": 1, "the rest": 3}, "shares_within_0.3_eV_of_the_conduction_band_bottom_percent": {"O 2p": 56, "Ir 5d": 37, "Ac 6d": 3, "Ac 5f": 2, "the rest": 2}, "shares_of_the_highest_filled_state_percent": {"O 2p": 51, "Ir 5d": 45, "Ac 6d": 1, "Ac 5f": 1, "the rest": 2}, "shares_of_the_lowest_empty_state_percent": {"O 2p": 51, "Ir 5d": 39, "Ac 6d": 4, "Ac 5f": 2, "Mn 3d": 1, "the rest": 3}}, "structure": {"cell": {"a": 5.249, "b": 5.949, "c": 6.306, "alpha": 77.66, "beta": 68.28, "gamma": 76.9}, "sites": [["Mn", "1a", 0, 0, 0], ["Ac", "2i", 0.3685, 0.8232, 0.3436], ["Ir", "1c", 0, 0.5, 0], ["O", "2i", 0.1968, 0.0383, 0.6754], ["O", "2i", 0.2105, 0.7003, 0.0518], ["O", "2i", 0.2263, 0.1805, 0.0508], ["O", "2i", 0.2256, 0.5199, 0.6927]], "relaxed_in": "r²SCAN+U (U = 1.7 eV on Mn)", "starting_structure": "a calculated one from the Alexandria database"}, "ground_state": {"method": "r²SCAN+U", "program": "our DFT code", "energy_above_hull_meV_per_atom": 67, "magnetic_order": "antiferromagnetic", "kind_of_order_is_decided_in_this_method": false}, "notes_on_the_results": {"notes": ["The remaining notes are on the crystal's structure and ground state.", "The magnetic order is undecided, since the lowest states are too close to rank with confidence.", "The electrons with a U may settle in several states, and this is the lowest that a search found in this cell.", "The crystal has moments on Ir, which has no U, and in our tests on such compounds so narrow a gap in r²SCAN+U was typically a seventh of HSE06's."]}, "run_times": {"this_property": ["Our DFT code, r²SCAN+U single point with density of states (24 atoms, 100 k-points, 540-point k-mesh for the density of states, spin-polarised): 4.8 min on 16 vCPUs (Intel Xeon)."]}}